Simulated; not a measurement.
{"formula": "C8H16Br4S2Te", "space_group": "P2_1/c", "property": "orbital make-up of the electronic states", "method": {"name": "r²SCAN+rVV10, with Löwdin's projections of the states", "program": "our DFT code", "known_error": "In our tests on 61 crystals, our DFT code and VASP agreed within 0.05 eV on a centre and 1 point on a share nine times in ten, but another choice of orbitals often changes a share by 10 to 60% of itself, and typically moves a centre by 0.1 eV, or by 0.3 for an early metal's d and 0.7 for a metal's p."}, "notes": ["Our DFT code projects the states on free atoms' orbitals, made orthogonal by Löwdin's method, and our own script averages over energy, so counts and shares are approximate.", "A shell's centre is the mean energy of the middle 80% of its filled states, over all its element's atoms, and its marks are the means around their 10% and 90% points. Its count includes its share of the bonds, so a formally empty shell has one too.", "Energies are from the valence-band top, and states are counted down to −12 eV, or −17 for C 2p, Te 5s, Te 5p, S 3p and Br 4p. A shell may have gaps between its marks, so its centre is a mean and needn't be a level. Weight in a distant band can pull a mark far out, and the centre too.", "The shares of the highest filled and the lowest empty state are means over any states that are degenerate with them. Those within 0.3 eV can differ, since a flatter band nearby can outweigh that state.", "The rest of the states lies in shells that aren't named, such as most elements' outer s, or in no orbital, as between the atoms.", "These states are calculated without spin–orbit coupling, which would split Br 4p and Te 5p.", "The remaining notes are on the crystal's structure and ground state.", "In a crystal of molecules, the gap in r²SCAN+rVV10 was typically 35 to 45% narrower than by G₀W₀ in our tests.", "With spin–orbit coupling a gap in r²SCAN+rVV10 is usually too narrow, so it needn't be nearer the real one than the gap without."], "values": {"filled_shells": {"C 2p": {"electrons_per_atom": 3.2, "centre_eV": null, "lower_mark_eV": null, "upper_mark_eV": -2.8}, "H 1s": {"electrons_per_atom": 0.7, "centre_eV": -5.3, "lower_mark_eV": -9.6, "upper_mark_eV": -2.7}, "Te 5s": {"electrons_per_atom": 2.0, "centre_eV": -10.94, "lower_mark_eV": -15.0, "upper_mark_eV": -1.9}, "Te 5p": {"electrons_per_atom": 2.9, "centre_eV": null, "lower_mark_eV": null, "upper_mark_eV": -2.9}, "S 3p": {"electrons_per_atom": 3.9, "centre_eV": null, "lower_mark_eV": null, "upper_mark_eV": -0.7}, "Br 4p": {"electrons_per_atom": 5.4, "centre_eV": -1.59, "lower_mark_eV": -3.8, "upper_mark_eV": -0.8}}, "shares_within_0.3_eV_of_the_valence_band_top_percent": {"Br 4p": 44, "S 3p": 36, "Te 5s": 11, "H 1s": 5, "C 2p": 3, "the rest": 1}, "shares_within_0.3_eV_of_the_conduction_band_bottom_percent": {"Te 5p": 45, "S 3p": 36, "Br 4p": 9, "H 1s": 3, "C 2p": 1, "the rest": 6}, "shares_of_the_highest_filled_state_percent": {"Br 4p": 47, "S 3p": 34, "Te 5s": 11, "H 1s": 4, "C 2p": 3, "the rest": 1}, "shares_of_the_lowest_empty_state_percent": {"Te 5p": 44, "S 3p": 37, "Br 4p": 8, "H 1s": 4, "C 2p": 1, "the rest": 6}}, "structure": {"cell": {"a": 8.595, "b": 7.493, "c": 12.732, "beta": 109.99}, "sites": [["C", "4e", 0.2684, 0.1171, 0.5126], ["C", "4e", 0.2801, 0.1996, 0.7213], ["C", "4e", 0.4322, 0.0805, 0.6058], ["C", "4e", 0.4436, 0.2102, 0.7001], ["H", "4e", 0.2192, 0.0041, 0.4572], ["H", "4e", 0.2479, 0.181, 0.2584], ["H", "4e", 0.2721, 0.0835, 0.7712], ["H", "4e", 0.2754, 0.2342, 0.4634], ["H", "4e", 0.434, 0.5574, 0.134], ["H", "4e", 0.4627, 0.1546, 0.1744], ["H", "4e", 0.4535, 0.6776, 0.7239], ["H", "4e", 0.4648, 0.5994, 0.9247], ["Te", "2a", 0, 0, 0], ["S", "4e", 0.1207, 0.1642, 0.5843], ["Br", "4e", 0.0895, 0.66, 0.7019], ["Br", "4e", 0.2902, 0.6032, 0.4806]], "relaxed_in": "r²SCAN+rVV10", "starting_structure": "a measured one from the Crystallography Open Database"}, "ground_state": {"method": "r²SCAN+rVV10", "program": "our DFT code", "energy_above_hull_meV_per_atom": 21, "magnetic_order": "none"}, "notes_on_the_results": {"notes": ["Part of C 2p lies far down, among the s bands, which pull its lower mark down to −9.7 eV, and can pull its centre too, which comes out at −5.11 eV, so neither is given as a value.", "Part of Te 5p lies far down, among the s bands, which pull its lower mark down to −11.1 eV, and can pull its centre too, which comes out at −4.71 eV, so neither is given as a value.", "Part of S 3p lies far down, among the s bands, which pull its lower mark down to −8.6 eV, and can pull its centre too, which comes out at −3.48 eV, so neither is given as a value."]}, "run_times": {"this_property": ["Our DFT code, r²SCAN+rVV10 single point with density of states (62 atoms, 36 k-points, 280-point k-mesh for the density of states): 88 s on 16 vCPUs (AMD EPYC)."]}}